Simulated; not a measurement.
{"formula": "MoRh4Pt3", "space_group": "I4/mmm", "property": "plasma frequency and Fermi velocity", "method": {"name": "r²SCAN", "program": "The DFT code and BoltzTraP2 26.3.1", "known_error": "In our tests on 28 metals, its plasma frequencies missed the measured ones by 13% in the median and were mostly too high, most of all in the magnets Fe and FeSn, at 1.7 and 2.6 times the measured."}, "notes": ["BoltzTraP2 interpolated the bands from 2669 irreducible k-points. The sums over the Fermi surface are at 300 K, without spin–orbit coupling. The plasma frequency is Drude's, unscreened. All electrons are taken to have one mean free path λ, which isn't calculated. Correlations that make electrons heavier are left out."], "structure": {"cell": {"a": 3.881, "c": 15.386}, "sites": [["Mo", "2a", 0, 0, 0], ["Rh", "8g", 0, 0.5, 0.1197], ["Pt", "2b", 0, 0, 0.5], ["Pt", "4e", 0, 0, 0.2544]], "relaxed_in": "r²SCAN", "starting_structure": "a calculated one from the Alexandria database"}, "values": {"plasma_frequency_eV": 4.91, "rms_fermi_velocity_1e5_m_per_s": 3.9, "resistivity_times_mean_free_path_1e-16_ohm_m2": 8.67, "lowest_plasma_frequency_eV": 3.94, "highest_plasma_frequency_eV": 5.33, "resistivity_times_mean_free_path_along_best_axis_1e-16_ohm_m2": 7.56, "resistivity_times_mean_free_path_along_worst_axis_1e-16_ohm_m2": 12.3}, "ground_state": {"method": "r²SCAN", "program": "dft", "energy_above_hull_meV_per_atom": 28, "magnetic_order": "none"}, "notes_on_the_results": {"notes": ["The plasma frequency is 5.33 eV in the ab plane and 3.94 along c, with a root mean square of 4.91. On their own k-mesh, these sums have 0.88 states per eV and atom at the Fermi level.", "The resistivity times λ is 7.56 × 10⁻¹⁶ Ω m² in the ab plane and 12.3 along c, with a harmonic mean of 8.67."]}, "run_times": {"this_property": ["r²SCAN single point with band energies, 2 runs (8 atoms, 400 k-points): 15 s (bands at 65 k-points) and 20 s (bands at 161 k-points) on 4 vCPUs (AMD EPYC).", "r²SCAN single point with band energies, 9 runs (8 atoms, 400 k-points): from 11 s (bands at 320 k-points) to 19 s (bands at 1,066 k-points) on 16 vCPUs (AMD EPYC), summing to 2.1 min.", "BoltzTraP2, band interpolation and Boltzmann transport, 5 runs (8 atoms, 13 bands): from 5 s (65 irreducible k-points) to 62 s (2,669 irreducible k-points) on 4 vCPUs (AMD EPYC), summing to 97 s.", "Together these used 42 vCPU-minutes."]}}